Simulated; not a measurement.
{"property": "charge levels of a point defect", "host": "β-Ga₂O₃", "formula": "Ga2O3", "space_group": "C2/m", "defect": "Ge on a site of Ga", "symbol": "Ge_Ga", "method": "The defects' values and the gaps are calculated by DFT, and not measured. The main ones are the hybrid HSE06's, with PBE0's and r²SCAN's beside them where those were obtained. The program is the DFT code, a plane-wave PAW code, at 420 eV, with one mean-value k-point in each supercell. In every functional the cell is held at r²SCAN's lattice, and the host's sites and the distances between them are r²SCAN's. At each charge r²SCAN relaxed many starts in the small cell (sites, bonds made or broken, spins and random moves), and the best of those in the main cell. HSE06 then relaxed the best few at the charges that might be stable, with further starts where a carrier might settle on one atom. PBE0, whose gap is wider, relaxed HSE06's lowest states again. Charged cells have Kumagai and Oba's correction (Phys. Rev. B 89, 195205), by our own code, with the static permittivity. Band edges are the perfect crystal's in the same functional, a hybrid's from a coarse mesh plus r²SCAN's change to a fine one, and they aren't shifted to the measured gap. As a check of the size, r²SCAN's lowest structures were relaxed again in the large cell. There is no spin–orbit coupling, dispersion term or vibrational energy. Each run's spin is collinear and fixed. Open shells with no net spin were tried only on dangling bonds in a covalent crystal, or where some moments had turned over by themselves. Holes on separate anions were mostly tried only with parallel spins, so their net spin is undecided.", "known_error": "Against 60 measured levels of pairs, most of them in Si and none a deep one in an oxide, this method's HSE06 missed by 0.09 eV on average and by at most 0.42, so close levels or spins may be in the wrong order, and 14 of the 60 came out metastable or at or beyond a band's edge. Against 18 measured binding energies HSE06 missed by 0.21 eV on average and by at most 0.74, nearly always binding too strongly. Other functionals' values weren't checked against measurements. Levels in wide-gap oxides and nitrides are probably less sure, since they move with the share of exact exchange. The large cell moved about 95% of r²SCAN's levels and bindings by 0.09 eV or less, though it tends to move a layered host's further. Searching 61 defects again, with three times the random moves, found a lower state in HSE06 for 5 of them, by 0.2 to 0.5 eV, and at 7 of 183 stable charges.", "definitions": "Each charge has the lowest sites, shape and spin that were found for it, so a level may join states on unlike sites. Levels are thermodynamic. Stable charges, structures and unlabelled values are HSE06's. A level at or just beyond an edge is of a localised state, and may lie inside the real gap, above all where HSE06's is too narrow. Another functional's values are for the same charges, from its own valence band, and may lie outside its own gap. They're left out where no such state was obtained in it, or its lowest isn't counted. A state isn't counted if a carrier has over 30% of its weight spread on the far half of the atoms, so shallow, hydrogen-like levels are missing, and such a donor or acceptor shows as charged across the gap. Nor is one in which the host breaks down at an extreme charge, by joining its anions with more holes than the parts bring or by further atoms leaving their sites, though most that have a milder charge's shape do count, as do most pairs with v_O at +2. Such states weren't searched in full. A state's energy is its cell's less the perfect cell's, with its electrons exchanged at the valence band's top and no reservoir for its atoms. Its nearest atoms are in Å from its middle. An atom's moment is the spin in its share of the cell, which can be a neighbour's dangling bond's. A small v is a vacancy.", "band_gap_eV": {"HSE06": 4.18, "PBE0": 4.9, "r2SCAN": 3.03}, "stable_charges_in_HSE06": [1], "charge_transition_levels": [], "states": [{"method": "HSE06", "charge": 1, "stable_for_fermi_levels_eV": [0.0, 4.18], "net_spin_μB": 0, "structure": "One Ge lies on a 4-fold site of Ga, with 4 O at 1.75 to 1.77 Å.", "energy_eV": {"HSE06": -514.5}, "of_which_Kumagai_Oba_correction_eV": 0.163, "nearest_atoms": ["Ge 0.00 0.00 0.00", "O -0.45 0.00 -1.69", "O 0.94 -1.46 0.28", "O 0.94 1.46 0.28", "O -1.28 0.00 1.22"], "next_state_found": {"method": "HSE06", "higher_by_eV": {"HSE06": 0.14}, "net_spin_μB": 0, "structure": "One Ge lies on a 6-fold site of Ga, with 6 O at 1.87 to 1.97 Å."}}], "search": {"charges_tried": [-1, 0, 1], "r2SCAN_relaxations_in_the_small_cell": 198, "r2SCAN_relaxations_in_the_main_cell": 7, "HSE06_relaxations": 2}, "host_crystal": {"lattice": "relaxed in r²SCAN", "primitive_cell_Å": ["0.0000 3.0389 0.0000", "-1.3883 0.0000 5.6397", "6.1273 -1.5195 0.0024"], "atoms_Å": ["Ga 0.7000 0.0000 1.6630", "Ga 4.0390 1.5195 3.9792", "Ga 3.9246 0.0000 1.0480", "Ga 0.8144 1.5195 4.5941", "O 1.1667 0.0000 3.4363", "O 3.5723 1.5195 2.2059", "O 2.0360 0.0000 0.3591", "O 2.7030 1.5195 5.2830", "O 5.0319 0.0000 4.2674", "O -0.2929 1.5195 1.3748"], "static_permittivity_in_r2SCAN_xx_yy_zz": [10.2, 10.4, 12.2], "supercells": {"small": {"atoms": 80, "nearest_image_Å": 9.5}, "main": {"atoms": 170, "nearest_image_Å": 12.6, "matrix": [[-2, -2, -1], [-4, 1, 0], [1, -1, -2]], "k_point": [0.23, -0.188, -0.083]}, "large": {"atoms": 340, "nearest_image_Å": 16.3}}}, "notes_on_the_results": {"notes_with_values_in_HSE06_unless_they_name_another_method": ["In HSE06 the host traps a hole by itself, 0.24 eV from the band's edge, so a further one that a defect holds no more than 0.05 eV deeper isn't counted."]}, "run_times": ["search of many r²SCAN relaxations, four at a time, in the small cell, 3 runs (80 atoms): 451 to 1,044 s each on 16 vCPUs (AMD EPYC).", "r²SCAN relaxation, in the main cell, 8 runs: 52 to 233 s each on 8 vCPUs (AMD EPYC).", "HSE06 band edges, in the primitive cell (10 atoms): 16 s on 32 vCPUs (AMD EPYC).", "r²SCAN band edges, in the primitive cell, 2 runs (10 atoms): 4 to 44 s each on 32 vCPUs (AMD EPYC).", "HSE06 relaxation, in the main cell, 3 runs: 6 to 7 s each on one H100.", "r²SCAN relaxation, in the large cell: 58 s on 32 vCPUs (AMD EPYC).", "r²SCAN relaxation, in the large cell: 6 s on one H100.", "PBE0 relaxation, in the main cell, 2 runs: 6 to 7 s each on one H100.", "PBE0 band edges, in the primitive cell (10 atoms): 13 s on 32 vCPUs (AMD EPYC)."]}